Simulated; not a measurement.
{"material": "amorphous SiO₂/largely crystalline HfO₂ with an oxide layer of 50% Al and 50% Be, at 3.6×10¹⁴ cations/cm²", "family": "thinner and thicker dipole layers between amorphous silica and largely crystalline hafnia", "design": {"dopant": "Be", "codopant": "Al", "share": 50, "cations": 4}, "added_cations_1e14_per_cm2": {"Al": 1.81, "Be": 1.81}, "method": "Learned potentials made this structure. NEP89 quenched the two films, and PET-MAD relaxed them, and then, with every mass set to 25 u, melted the middle of the stack at 5000 K, held it at 3200 K for 4.5 ps, cooled it to 1400 K in 9 ps and then to 100 K, and relaxed it. r²SCAN at 500 eV (PAW, Γ point, dipole correction) then relaxed it for up to 12 steps, towards 0.12 eV/Å. Atoms tagged 0 stayed where the potentials put them, and those tagged 2 moved as one body. The undoped stacks' and crystalline oxides' values were calculated beforehand in the DFT code, with the same PAW files. A threshold shift is the vacuum step of a blank, which is the same stack with a layer of HfO₂, less this stack's. The blank's layer has as many cations as this one. What HSE06 adds to the blank is taken from a blank with eight. No cell was tested for whether bonds still join the silica to the hafnia.", "check_against_measurements": "At this dose the method failed its check. With La, Al and Y, mean shifts from the blank were 0.165 V off, where predicting no shift gives 0.166, though the three came out in the measured order. From the stack with no layer, which wasn't the check's zero, they were 0.05 V off. The measured values were interpolated or scaled from other doses, and the other elements and quantities are unchecked at this one. Measured with Al alone, in other stacks: +40 mV for each 10¹⁴/cm² (Suarez-Segovia et al., IEEE Electron Device Letters), and +0.12 V for 0.56 nm of its oxide (Zheng et al., IEEE Transactions on Electron Devices, 2022). No measured shift was compared for Be.", "limits": "There is no silicon channel, gate metal or fixed charge, and the layer was put at the interface by hand. The potentials have no explicit long-range electrostatics. PET-MAD's energies favour large dipoles more than r²SCAN's do, so it probably exaggerates differences between layers. The slab's free faces can set its gap. The melt's height is fixed by an assumed volume for each oxide, which the added thickness mostly repeats.", "note": "This is one small glass. Its step scatters from glass to glass by 0.6 to 1.2 V, depending on the layer, so only the mean of many is a prediction. A state's shares are as the DFT code divides it among the atoms, and another division would give other shares.", "zero_of_the_shifts": "The blank only adds HfO₂ to HfO₂, which should shift nothing, yet its vacuum step lies 0.21 ± 0.05 V from that of the stack with no layer, for an unknown cause. So the zero of these shifts is unsure by about that much, and those from the blank were mostly more negative than the measured ones.", "threshold_shift_of_all_cells_V": {"mean": 0.135, "standard_error": 0.071, "cells": 126, "mean_from_the_stack_with_no_layer": 0.341}, "r2SCAN": {"vacuum_step_hafnia_less_silica_eV": -0.724, "slab_gap_eV": 4.333, "highest_filled_state_shares": {"Si": 0.0, "O": 0.95, "Hf": 0.05, "Be": 0.0, "Al": 0.0}, "lowest_empty_state_shares": {"Si": 0.0, "O": 0.49, "Hf": 0.5, "Be": 0.0, "Al": 0.01}, "threshold_shift_V": 0.225, "largest_force_left_eV_per_angstrom": 0.068, "dopants": {"Al": {"effective_coordination_number": 4.32, "oxygen_bond_angstrom": 1.825, "share_of_its_oxygens_on_Si": 0.33, "share_of_its_oxygens_on_Hf": 0.78}, "Be": {"effective_coordination_number": 3.48, "oxygen_bond_angstrom": 1.588, "share_of_its_oxygens_on_Si": 0.75, "share_of_its_oxygens_on_Hf": 0.75}}, "Si_O_Si_bridges": 42, "oxygens_on_one_Si": 12, "O_O_bonds": 0}, "structure_from_the_learned_potentials": {"cell_angstrom": [10.5, 10.5, 28.0], "elements": "Si O O Si Si Si Si O O Si Si O Si O O O O O O Si O O Si O O O O Si O Si O Si O O O O O O Si O O O Si O Si O Si Si O Si O Si Si O O Si O O O O O O O Si O Si O O O O O O O O O O Hf O O O O O O Hf Hf O Hf Hf Hf Hf O Hf O O Hf Hf Hf O O O O O O Hf Hf O O O O O O O Hf O O Hf O O O O O Hf O Hf O O O O O O O Hf O Hf O Hf Hf O O O Hf O Hf Hf O Be O O O Al O Be Al", "tags": "111001111100101010001101100110101000101010111000011100101001101101110101111211211211111112111211211121221121112122111221211122121221121121112211111111111", "positions_angstrom": [[9.919, 1.303, 12.888], [5.803, 8.285, 11.358], [1.995, 5.789, 10.654], [3.596, 3.694, 6.478], [5.059, 10.08, 8.298], [7.887, 6.055, 13.359], [4.583, 9.333, 11.085], [9.075, 0.482, 11.81], [8.968, 4.874, 16.433], [1.739, 9.0, 12.56], [6.963, 6.134, 8.066], [6.933, 4.547, 8.356], [9.655, 9.792, 10.886], [4.485, 0.013, 5.088], [7.259, 4.536, 13.305], [4.47, 0.942, 7.602], [0.238, 3.306, 14.911], [0.477, 1.61, 7.745], [4.698, 9.013, 7.151], [1.615, 8.083, 6.937], [3.764, 6.08, 12.707], [10.304, 5.927, 9.18], [4.222, 6.594, 6.431], [9.533, 5.792, 13.551], [7.564, 3.382, 10.853], [10.227, 4.294, 7.088], [6.672, 10.283, 8.465], [2.545, 2.219, 11.948], [2.436, 3.83, 12.294], [5.058, 1.201, 6.085], [9.925, 0.47, 14.221], [3.952, 9.093, 5.687], [9.932, 0.013, 9.507], [4.401, 7.62, 5.151], [2.312, 8.982, 5.728], [0.42, 6.954, 6.865], [9.059, 2.73, 12.943], [8.428, 6.353, 7.363], [4.18, 3.208, 9.554], [5.656, 6.439, 7.174], [0.646, 9.438, 11.448], [4.059, 3.789, 8.026], [3.186, 5.146, 11.538], [4.292, 4.516, 10.553], [7.089, 3.189, 9.284], [4.502, 2.638, 5.634], [7.608, 0.792, 7.566], [0.862, 3.185, 7.562], [8.03, 2.126, 8.437], [7.212, 7.693, 10.829], [0.86, 7.967, 13.465], [0.756, 4.922, 10.004], [9.959, 5.845, 7.604], [2.048, 3.235, 6.462], [8.507, 8.683, 10.76], [10.395, 0.1, 7.999], [6.928, 7.056, 9.379], [1.39, 3.783, 8.989], [3.802, 5.15, 5.83], [4.249, 9.405, 9.502], [0.935, 1.874, 12.362], [8.996, 0.065, 7.137], [10.425, 4.256, 11.178], [3.111, 6.068, 14.232], [0.916, 9.347, 7.738], [7.509, 3.171, 12.467], [5.631, 2.511, 9.523], [3.538, 1.538, 13.017], [6.688, 1.162, 6.25], [3.184, 8.815, 11.821], [2.917, 7.122, 7.346], [7.675, 6.553, 11.851], [3.835, 10.4, 18.719], [1.454, 3.727, 18.496], [9.086, 10.341, 18.264], [6.892, 0.338, 22.912], [0.328, 4.135, 13.144], [7.228, 7.105, 14.415], [8.822, 6.115, 21.272], [6.204, 3.236, 15.635], [2.454, 3.059, 16.423], [10.086, 4.074, 20.53], [8.126, 1.617, 15.831], [6.28, 1.242, 15.096], [1.402, 8.699, 15.522], [7.411, 6.991, 17.054], [3.574, 8.622, 17.759], [5.739, 6.354, 18.242], [0.335, 2.448, 19.552], [5.419, 5.915, 21.781], [9.363, 7.695, 19.066], [5.715, 2.388, 19.884], [4.352, 1.566, 15.778], [3.732, 9.506, 21.74], [7.128, 10.262, 18.208], [0.012, 5.993, 20.003], [7.758, 7.693, 20.566], [6.723, 1.795, 18.106], [9.778, 2.627, 17.668], [6.734, 9.785, 16.214], [6.804, 4.916, 22.756], [5.228, 10.466, 13.935], [0.524, 7.616, 21.036], [5.652, 9.957, 21.721], [0.464, 4.075, 16.723], [6.619, 8.495, 19.033], [7.566, 2.781, 20.822], [3.902, 7.577, 19.46], [4.092, 2.567, 18.56], [9.797, 8.922, 16.117], [2.144, 2.578, 20.656], [0.136, 5.753, 18.031], [2.896, 0.65, 20.484], [6.217, 7.986, 21.892], [6.343, 4.447, 17.888], [9.433, 6.971, 16.99], [2.972, 7.471, 14.979], [6.537, 0.37, 20.104], [4.778, 4.202, 20.758], [6.477, 6.109, 20.077], [3.665, 6.646, 22.284], [3.061, 4.21, 19.616], [3.961, 5.224, 17.999], [9.726, 0.424, 16.231], [8.7, 9.372, 21.183], [10.044, 0.906, 20.627], [2.105, 9.982, 13.835], [9.056, 2.502, 22.861], [1.657, 8.383, 17.58], [1.992, 5.741, 20.249], [4.612, 1.392, 21.308], [7.764, 3.363, 16.944], [1.481, 0.885, 18.819], [8.334, 1.031, 21.742], [3.291, 9.884, 16.085], [10.316, 9.45, 19.924], [8.458, 4.158, 21.957], [1.569, 5.549, 13.864], [1.15, 0.502, 16.231], [5.042, 7.639, 16.741], [2.615, 7.774, 21.039], [1.61, 9.705, 20.788], [2.763, 1.173, 17.229], [4.385, 3.763, 16.537], [0.401, 6.76, 15.646], [5.213, 0.983, 12.638], [5.124, 0.292, 11.351], [3.954, 5.014, 15.102], [3.121, 2.207, 10.406], [3.573, 0.303, 14.473], [6.487, 2.014, 13.072], [0.338, 6.622, 14.09], [6.561, 7.977, 15.819]]}, "structure_after_r2SCAN": {"cell_angstrom": [10.5, 10.5, 28.0], "elements": "Si O O Si Si Si Si O O Si Si O Si O O O O O O Si O O Si O O O O Si O Si O Si O O O O O O Si O O O Si O Si O Si Si O Si O Si Si O O Si O O O O O O O Si O Si O O O O O O O O O O Hf O O O O O O Hf Hf O Hf Hf Hf Hf O Hf O O Hf Hf Hf O O O O O O Hf Hf O O O O O O O Hf O O Hf O O O O O Hf O Hf O O O O O O O Hf O Hf O Hf Hf O O O Hf O Hf Hf O Be O O O Al O Be Al", "tags": "111001111100101010001101100110101000101010111000011100101001101101110101111211211211111112111211211121221121112122111221211122121221121121112211111111111", "positions_angstrom": [[10.128, 1.386, 12.886], [5.962, 8.355, 11.351], [2.095, 5.823, 10.595], [3.596, 3.694, 6.478], [5.059, 10.08, 8.298], [8.14, 6.174, 13.354], [4.741, 9.407, 11.11], [9.241, 0.532, 11.861], [9.32, 5.042, 16.432], [1.92, 9.134, 12.584], [6.963, 6.134, 8.066], [6.933, 4.547, 8.356], [9.793, 9.848, 10.914], [4.485, 0.013, 5.088], [7.529, 4.646, 13.292], [4.47, 0.942, 7.602], [0.506, 3.408, 14.927], [0.477, 1.61, 7.745], [4.698, 9.013, 7.151], [1.615, 8.083, 6.937], [3.946, 6.176, 12.607], [10.336, 5.928, 9.176], [4.222, 6.594, 6.431], [9.781, 5.938, 13.573], [7.7, 3.444, 10.829], [10.227, 4.294, 7.088], [6.672, 10.283, 8.465], [2.722, 2.305, 11.978], [2.601, 3.925, 12.294], [5.058, 1.201, 6.085], [10.199, 0.573, 14.227], [3.952, 9.093, 5.687], [10.018, 0.076, 9.529], [4.401, 7.62, 5.151], [2.312, 8.982, 5.728], [0.42, 6.954, 6.865], [9.271, 2.811, 12.947], [8.428, 6.353, 7.363], [4.258, 3.246, 9.548], [5.656, 6.439, 7.174], [0.803, 9.522, 11.462], [4.059, 3.789, 8.026], [3.312, 5.227, 11.48], [4.408, 4.581, 10.498], [7.141, 3.209, 9.293], [4.502, 2.638, 5.634], [7.608, 0.792, 7.566], [0.862, 3.185, 7.562], [8.03, 2.126, 8.437], [7.354, 7.742, 10.807], [1.067, 8.115, 13.511], [0.823, 4.952, 9.999], [9.959, 5.845, 7.604], [2.048, 3.235, 6.462], [8.641, 8.749, 10.726], [10.395, 0.1, 7.999], [6.995, 7.058, 9.388], [1.39, 3.783, 8.989], [3.802, 5.15, 5.83], [4.306, 9.453, 9.549], [1.129, 1.938, 12.353], [8.996, 0.065, 7.137], [10.544, 4.334, 11.232], [3.367, 6.2, 14.16], [0.916, 9.347, 7.738], [7.738, 3.279, 12.449], [5.695, 2.531, 9.543], [3.761, 1.684, 13.039], [6.688, 1.162, 6.25], [3.353, 8.898, 11.855], [2.917, 7.122, 7.346], [7.878, 6.641, 11.842], [4.226, 10.575, 18.697], [1.859, 3.927, 18.48], [9.464, 10.522, 18.269], [7.307, 0.541, 22.911], [0.538, 4.258, 13.176], [7.496, 7.228, 14.409], [9.237, 6.318, 21.271], [6.525, 3.399, 15.687], [2.778, 3.217, 16.392], [10.501, 4.277, 20.529], [8.435, 1.752, 15.848], [6.583, 1.396, 15.103], [1.734, 8.831, 15.544], [7.769, 7.172, 17.047], [3.962, 8.792, 17.755], [6.138, 6.509, 18.253], [0.74, 2.655, 19.554], [5.835, 6.118, 21.78], [9.769, 7.889, 19.071], [6.127, 2.61, 19.875], [4.667, 1.732, 15.774], [4.148, 9.709, 21.739], [7.508, 10.451, 18.206], [0.426, 6.192, 20.014], [8.174, 7.896, 20.564], [7.12, 1.981, 18.128], [10.163, 2.797, 17.669], [7.06, 9.936, 16.217], [7.219, 5.119, 22.754], [5.504, 10.613, 13.954], [0.939, 7.818, 21.034], [6.067, 10.16, 21.72], [0.816, 4.252, 16.719], [7.023, 8.696, 19.04], [7.981, 2.984, 20.821], [4.317, 7.756, 19.453], [4.481, 2.751, 18.55], [10.161, 9.079, 16.142], [2.559, 2.781, 20.655], [0.469, 5.897, 18.052], [3.311, 0.852, 20.483], [6.633, 8.188, 21.891], [6.837, 4.622, 18.021], [9.787, 7.136, 17.019], [3.276, 7.616, 14.892], [6.952, 0.573, 20.103], [5.193, 4.404, 20.757], [6.884, 6.323, 20.081], [4.081, 6.849, 22.282], [3.46, 4.394, 19.619], [4.378, 5.373, 17.966], [10.073, 0.598, 16.231], [9.116, 9.575, 21.182], [10.46, 1.109, 20.626], [2.356, 10.121, 13.842], [9.472, 2.705, 22.86], [2.044, 8.514, 17.597], [2.408, 5.944, 20.248], [5.028, 1.595, 21.307], [8.124, 3.525, 16.958], [1.876, 1.078, 18.832], [8.749, 1.233, 21.741], [3.621, 10.026, 16.071], [10.732, 9.652, 19.924], [8.873, 4.36, 21.956], [1.81, 5.68, 13.858], [1.495, 0.668, 16.237], [5.387, 7.778, 16.735], [3.031, 7.976, 21.038], [2.026, 9.908, 20.787], [3.113, 1.331, 17.225], [4.676, 3.933, 16.482], [0.743, 6.88, 15.677], [5.484, 1.074, 12.647], [5.293, 0.362, 11.373], [4.234, 5.157, 15.026], [3.215, 2.268, 10.416], [3.841, 0.444, 14.462], [6.716, 2.141, 13.069], [0.601, 6.756, 14.122], [6.889, 8.133, 15.816]]}, "run_times": ["melt and quench of 2 cells with the learned potential PET-MAD, 64 runs (153 atoms): 2,022 to 5,559 s each on 4 vCPUs (AMD EPYC, Intel Xeon).", "r²SCAN relaxation, 128 runs (153 atoms): 87 to 717 s each on 16 vCPUs (AMD EPYC, Intel Xeon).", "HSE06 single point, 4 runs (153 atoms): 352 to 826 s each on 16 vCPUs (AMD EPYC, Intel Xeon)."]}